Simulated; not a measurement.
{"formula": "C5H9N2O8Y", "space_group": "C222_1", "property": "band gap", "method": {"name": "HSE06, without phonons or spin–orbit coupling, but for the values that name the coupling", "program": "dft"}, "notes": ["Coordinates of k are in the reciprocal axes of the conventional cell."], "values": {"band_gap_eV": 6.38, "gap_type": "indirect", "valence_top_at": "Γ", "conduction_bottom_at": "zone-boundary point k = (0.5, 0.5, 0)", "least_direct_gap_eV": 6.44, "least_direct_gap_at": "Γ", "band_gap_with_spin_orbit_eV": 6.37}, "structure": {"cell": {"a": 6.623, "b": 18.414, "c": 8.37}, "sites": [["N", "8c", 0.1401, 0.0604, 0.3333], ["H", "4a", 0.2567, 0, 0], ["H", "4b", 0, 0.1524, 0.25], ["H", "4b", 0, 0.8132, 0.25], ["H", "8c", 0.1586, 0.0054, 0.3275], ["H", "8c", 0.1954, 0.2101, 0.0503], ["H", "8c", 0.237, 0.0911, 0.3996], ["Y", "4b", 0, 0.3568, 0.25], ["C", "4a", 0.4234, 0, 0], ["C", "4b", 0, 0.0933, 0.25], ["C", "4b", 0, 0.873, 0.25], ["C", "8c", 0.2297, 0.2565, 0.971], ["O", "8c", 0.0141, 0.4495, 0.0699], ["O", "8c", 0.1651, 0.0951, 0.7738], ["O", "8c", 0.1748, 0.3183, 0.0161], ["O", "8c", 0.1787, 0.2559, 0.3426]], "relaxed_in": "r²SCAN+rVV10", "starting_structure": "a measured one from the Crystallography Open Database"}, "ground_state": {"method": "r²SCAN+rVV10", "program": "dft", "energy_above_hull_meV_per_atom": 124, "band_gap_eV": 5.1, "magnetic_order": "none"}, "notes_on_the_results": {"notes": ["The gap with spin–orbit coupling is HSE06's, less the 0.01 eV that the coupling takes from the gap in r²SCAN on this structure."], "on_the_method": {"known_error": "In our tests on 19 crystals other than halides to which it gave over 6 eV, HSE06 missed the measured gap, mostly an edge of absorption, by 0.65 eV on average, and was usually too narrow."}}, "run_times": {"this_property": ["HSE06 single point with band energies (50 atoms, 15 k-points, bands at 6 k-points): 2.4 min on 16 vCPUs (Intel Xeon).", "r²SCAN single point (50 atoms, 24 k-points): 32 s on 4 vCPUs (AMD EPYC).", "r²SCAN single point (50 atoms, 72 k-points): 18 s on 16 vCPUs (AMD EPYC).", "r²SCAN single point with band energies, 2 runs (50 atoms, 24 k-points): 18 s (bands at 28 k-points) and 24 s (bands at 49 k-points) on 16 vCPUs (AMD EPYC).", "r²SCAN+SOC single point with band energies (50 atoms, 24 k-points, with a search for the band edges over many further k-points): 2.1 min on 16 vCPUs (AMD EPYC).", "Together these used 90 vCPU-minutes.", "Of these, the runs added for a study of the band edges with spin–orbit coupling (methods run: r²SCAN, r²SCAN+SOC) used 52 vCPU-minutes.", "A calculation may also rest on runs that weren't added for it."]}}